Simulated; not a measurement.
{"formula": "CsFePaO5", "space_group": "C2/c", "property": "magnetic ground state among collinear orders", "method": {"name": "r²SCAN+U (U = 2.5 eV on Fe)", "program": "dft", "known_error": "On oxides and halides with a U in our tests, it told rightly whether a magnet has a net moment or is an antiferromagnet in 158 of 184, missed measured ordered moments by 0.3 μB on average, and gave an order to 10 of 11 that really have none."}, "notes": ["The moments are spins alone, and a site's is that within a sphere whose radius is about 0.4 of its atom's shortest bond.", "A label such as O2 counts that element's sites, in the structure's order.", "The values with spin–orbit coupling rest on a further run, with no atom moved and the spins started along c. All the others leave it out.", "Few compounds of Pa have been made, so a missing competing phase is likelier than usual.", "In our tests on oxides, the gap in r²SCAN with a U missed measured ones by 0.5 eV on average, and was about as often too wide as too narrow.", "With spin–orbit coupling a gap in r²SCAN+U is usually too narrow, so it needn't be nearer the real one than the gap without."], "caution": "Some of these results are doubtful; see the notes after them.", "values": {"magnetic_order": "antiferromagnetic", "kind_of_order_is_decided_in_this_method": true, "net_moment_μB_per_formula_unit": 0.0, "site_moments_μB": {"Fe": [3.17, -3.17], "O2": [0.06, -0.06], "O3": [0.07, -0.07]}, "with_spin_orbit": {"sizes_of_spin_moments_μB": {"Fe": 3.18}}, "without_it_on_the_same_k_points": {"sizes_of_spin_moments_μB": {"Fe": 3.17}}, "list_of_orders": [{"order": "the ground state's order (spins opposed in all of the Fe–Fe pairs at 4.02 Å, none at 5.73 Å and all at 6.60 Å)", "energy_meV_per_magnetic_atom": -3.4}, {"order": "spins opposed in half of the Fe–Fe pairs at 4.02 Å, all at 5.73 Å and half at 6.60 Å", "energy_meV_per_magnetic_atom": -1.7}, {"order": "parallel spins", "energy_meV_per_magnetic_atom": 0}, {"order": "spins opposed in all of the Fe–Fe pairs at 4.02 Å, half at 5.73 Å and half at 6.60 Å", "energy_meV_per_magnetic_atom": 0.3}]}, "structure": {"cell": {"a": 8.12, "b": 10.397, "c": 8.021, "beta": 122.77}, "sites": [["Cs", "4e", 0, 0.3374, 0.25], ["Fe", "4e", 0, 0.6968, 0.25], ["Pa", "4a", 0, 0, 0], ["O", "4e", 0, 0.0655, 0.25], ["O", "8f", 0.0828, 0.1908, 0.6368], ["O", "8f", 0.2013, 0.4156, 0.8582]], "relaxed_in": "r²SCAN+U (U = 2.5 eV on Fe)", "starting_structure": "a calculated one from the Alexandria database"}, "ground_state": {"method": "r²SCAN+U", "program": "dft", "energy_above_hull_meV_per_atom": 162}, "notes_on_the_results": {"notes": ["By their coarse meshes of k-points, the list's energies can be several meV off.", "Spins are opposed in all of the Fe–Fe pairs at 4.02 Å and in none at 5.73 Å. The spins form alternating (100) layers, 3.4 Å apart.", "This is the lowest state found from 16 collinear starts. The list's distances and energies, per Fe, are from rougher runs with fewer k-points, on the structure relaxed from parallel spins. With the full k-points, and relaxed only where that promised a gain, this state lies 3.4 meV per Fe below parallel spins. Relaxing this order promised next to no gain, so its structure is the one to which the parallel start relaxed. The list leaves out further states, from +2.3 up.", "The electrons with a U may settle in several states, and this is the lowest that a search found in this cell.", "The ground state's band edges weren't searched for again with spin–orbit coupling, so its gap with that may be too wide."]}}